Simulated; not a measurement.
{"formula": "SrGe2Br6", "space_group": "P2_1/c", "property": "orbital make-up of the electronic states", "method": {"name": "r²SCAN+rVV10, with Löwdin's projections of the states", "program": "our DFT code", "known_error": "In our tests on 61 crystals, our DFT code and VASP agreed within 0.05 eV on a centre and 1 point on a share nine times in ten, but another choice of orbitals often changes a share by 10 to 60% of itself, and typically moves a centre by 0.1 eV, or by 0.3 for an early metal's d and 0.7 for a metal's p."}, "notes": ["Our DFT code projects the states on free atoms' orbitals, made orthogonal by Löwdin's method, and our own script averages over energy, so counts and shares are approximate.", "A shell's centre is the mean energy of the middle 80% of its filled states, over all its element's atoms, and its marks are the means around their 10% and 90% points. Its count includes its share of the bonds, so a formally empty shell has one too.", "Energies are from the valence-band top, and states are counted down to −17 eV. A shell may have gaps between its marks, so its centre is a mean and needn't be a level. Weight in a distant band can pull a mark far out, and the centre too.", "The shares of the highest filled and the lowest empty state are means over any states that are degenerate with them. Those within 0.3 eV can differ, since a flatter band nearby can outweigh that state.", "The rest of the states lies in shells that aren't named, such as most elements' outer s, or in no orbital, as between the atoms. Most metals' empty p shells aren't projected on, so their neighbours' counts and shares take in part of that weight.", "The empty d shell of Sr is projected on for the shares, and not for the counts.", "The d shell of Sr is wide enough to take in part of the neighbours' states, so its weight in the filled states can be too high.", "These states are calculated without spin–orbit coupling, which would split Br 4p.", "The remaining notes are on the crystal's structure and ground state.", "The gap of a halide in r²SCAN+rVV10 is typically 25 to 35% too narrow, by our tests."], "structure": {"cell": {"a": 7.485, "b": 6.477, "c": 14.272, "beta": 119.96}, "sites": [["Sr", "2a", 0, 0, 0], ["Ge", "4e", 0.3312, 0.0393, 0.8304], ["Br", "4e", 0.0617, 0.268, 0.8422], ["Br", "4e", 0.3345, 0.2366, 0.6741], ["Br", "4e", 0.365, 0.7456, 0.5211]], "relaxed_in": "r²SCAN+rVV10", "starting_structure": "a calculated one from the Alexandria database"}, "values": {"filled_shells": {"Ge 4s": {"electrons_per_atom": 1.9, "centre_eV": -6.12, "lower_mark_eV": -9.6, "upper_mark_eV": -0.5}, "Ge 4p": {"electrons_per_atom": 1.7, "centre_eV": null, "lower_mark_eV": null, "upper_mark_eV": -1.5}, "Br 4p": {"electrons_per_atom": 5.4, "centre_eV": -2.23, "lower_mark_eV": -4.0, "upper_mark_eV": -1.1}}, "shares_within_0.3_eV_of_the_valence_band_top_percent": {"Br 4p": 63, "Ge 4s": 26, "Ge 4p": 8, "Sr 4d": 2, "the rest": 1}, "shares_within_0.3_eV_of_the_conduction_band_bottom_percent": {"Ge 4p": 68, "Br 4p": 16, "Sr 4d": 4, "Ge 4s": 1, "the rest": 12}, "shares_of_the_highest_filled_state_percent": {"Br 4p": 64, "Ge 4s": 26, "Ge 4p": 9, "the rest": 1}, "shares_of_the_lowest_empty_state_percent": {"Ge 4p": 72, "Br 4p": 13, "Sr 4d": 3, "Ge 4s": 1, "the rest": 10}}, "ground_state": {"method": "r²SCAN+rVV10", "program": "our DFT code", "energy_above_hull_meV_per_atom": 39, "magnetic_order": "none"}, "notes_on_the_results": {"notes": ["Part of Ge 4p lies far down, among the s bands, which pull its lower mark down to −14.0 eV, and can pull its centre too, which comes out at −4.23 eV, so neither is given as a value."]}, "run_times": {"this_property": ["Our DFT code, r²SCAN+rVV10 single point with density of states, 2 runs (18 atoms, 48 k-points, 360-point k-mesh for the density of states): 36 to 97 s each on 16 vCPUs.", "Of these, the runs added for the analysis of the shells (methods run: r²SCAN+rVV10) used 9.6 vCPU-minutes.", "Of these, the runs added for the analysis of the band edges (methods run: r²SCAN+rVV10) used 26 vCPU-minutes.", "A calculation may also rest on runs that weren't added for it."]}}